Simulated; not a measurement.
{"formula": "Mn2Fe3Ti(PO4)6", "space_group": "P1", "property": "refractive index and optical absorption", "method": {"name": "r²SCAN+U by independent particles, moved to HSE06's gap, without excitons, local fields, phonons or spin–orbit coupling", "program": "dft", "known_error": "We have no test on magnets, and in our tests on 54 other crystals with direct gaps over 1.2 eV, it missed the refractive index measured below the gap by 3% on average."}, "notes": ["HSE06 can hold up moments and open a false gap in a compound that is really a metal, as many with one d electron or a mixed valence are.", "The onsets share the error of HSE06's gap. In our tests on 44 magnetic insulators of 3d metals, HSE06 missed the measured gap, mostly an edge of absorption, by 0.7 eV on average, and was usually too wide.", "Coordinates of k are in the reciprocal axes of the conventional cell.", "The remaining notes are on the crystal's structure and ground state.", "In our tests on oxides, the gap in r²SCAN with a U missed measured ones by 0.5 eV on average, and was about as often too wide as too narrow.", "r²SCAN+U can choose the wrong magnetic order, or give one to a crystal that really has none.", "With a U, an order of the d orbitals can distort a crystal far more than it really does."], "caution": "Some of these results are doubtful; see the notes after them.", "structure": {"cell": {"a": 8.408, "b": 8.43, "c": 8.569, "alpha": 119.21, "beta": 90.99, "gamma": 118.93}, "sites": [["Mn", "1a", 0, 0, 0], ["Mn", "1a", 0.4991, 0.0021, 0.5034], ["Fe", "1a", 0.1436, 0.7007, 0.8471], ["Fe", "1a", 0.3602, 0.2922, 0.6478], ["Fe", "1a", 0.8591, 0.2967, 0.1509], ["Ti", "1a", 0.6423, 0.7075, 0.3532], ["P", "1a", 0.0422, 0.7965, 0.2465], ["P", "1a", 0.2522, 0.5049, 0.4582], ["P", "1a", 0.4506, 0.2064, 0.9605], ["P", "1a", 0.5524, 0.7898, 0.0391], ["P", "1a", 0.7526, 0.4922, 0.5414], ["P", "1a", 0.961, 0.1978, 0.7491], ["O", "1a", 0.0417, 0.8289, 0.0812], ["O", "1a", 0.0914, 0.3218, 0.2644], ["O", "1a", 0.1151, 0.1699, 0.6813], ["O", "1a", 0.1925, 0.6315, 0.613], ["O", "1a", 0.2394, 0.9711, 0.4012], ["O", "1a", 0.25, 0.0386, 0.9537], ["O", "1a", 0.3246, 0.3983, 0.509], ["O", "1a", 0.3929, 0.8141, 0.9958], ["O", "1a", 0.4123, 0.6785, 0.4319], ["O", "1a", 0.4353, 0.1662, 0.7647], ["O", "1a", 0.4979, 0.4339, 0.1166], ["O", "1a", 0.5153, 0.5707, 0.8899], ["O", "1a", 0.5728, 0.8335, 0.2388], ["O", "1a", 0.5932, 0.3185, 0.563], ["O", "1a", 0.6057, 0.1799, 0.0098], ["O", "1a", 0.6811, 0.5992, 0.4831], ["O", "1a", 0.7534, 0.9665, 0.0525], ["O", "1a", 0.76, 0.0178, 0.5938], ["O", "1a", 0.8197, 0.3762, 0.3894], ["O", "1a", 0.8816, 0.8155, 0.3162], ["O", "1a", 0.9128, 0.6824, 0.7341], ["O", "1a", 0.9539, 0.1678, 0.9169], ["O", "1a", 0.9976, 0.4186, 0.8119], ["O", "1a", 0.999, 0.5715, 0.1743]], "relaxed_in": "r²SCAN+U (U = 1.7 eV on Mn, 2.5 eV on Fe and 1.4 eV on Ti)", "starting_structure": "a calculated one from the Materials Project"}, "values": {"refractive_index_at_long_wavelengths": 1.95, "electronic_permittivity": 3.82, "refractive_index_at_589_nm": 2.1, "refractive_index_at_589_nm_by_polarisation": {"at 58° from c": 1.81, "at 14° from a": 2.24, "at 35° from c": 2.27}, "birefringence_at_long_wavelengths": 0.223, "birefringence_at_589_nm": 0.455, "abbe_number": null, "onset_of_direct_absorption_at_1_per_μm_eV": 1.23, "onset_above_band_gap_eV": 0.07, "onset_of_direct_absorption_at_10_per_μm_eV": 2.09, "direct_absorption_at_589_nm_per_μm": 11, "efficiency_of_an_ideal_solar_cell_0.5_μm_thick_by_direct_absorption_percent": 29.0}, "ground_state": {"method": "r²SCAN+U", "program": "dft", "energy_above_hull_meV_per_atom": 27, "magnetic_order": "ferrimagnetic", "kind_of_order_is_decided_in_this_method": false}, "notes_on_the_results": {"notes": ["Every transition is moved up by 1.08 eV, which makes the least direct gap 1.23 eV, as in HSE06. The band gap in HSE06 is 1.16 eV, and without phonons nothing is absorbed between the two.", "The transition across r²SCAN+U's least direct gap, at the zone-boundary point k = (0.5, 0, −0.5), is forbidden or nearly so: its Kane energy 2|p|²/m is under 0.01 eV. No transition at that point up to 3.0 eV higher has a mean Kane energy of 1 eV.", "Some polarisation reaches 1 per μm at 1.23 eV, and at 1.83 eV all of them do, a spread of 0.60 eV. The first polarisation lies at 25° from b and the last nearly perpendicular to the ab plane, 69° apart.", "Up to 8 eV, the mean ε₂, smoothed by 0.1 eV, has 5 peaks, of which the lowest in energy and the most prominent are 0.96 at 1.3 eV, 1.6 at 2.2 eV, 2.6 at 5.2 eV and 1.3 at 7.3 eV.", "Light of 589 nm lies above the direct gap, so the index there is the real part of a complex one, which we haven't tested and which can change fast with the wavelength. The mean index doesn't rise from 656 nm to 486, where it is 2.05 and 1.81, so it has no Abbe number.", "Sunlight (AM1.5G) offers 41.8 mA/cm² above the band gap of 1.16 eV, of which a film 500 nm thick on a mirror, with no reflection at its front, absorbs 36.3 by direct transitions. With only the radiative loss of a perfect absorber with that gap, a film's efficiency would be 29.0%. That is as uncertain as the absorption near the edge.", "The shift exceeds the gap that it corrects, so the strength of the absorption near the edge is uncertain. Where that absorption is strong, the index is uncertain too, even at long wavelengths. In a magnet one shift for all transitions is crude, and those within an ion's own shell, which colour many such crystals, are missing.", "The remaining notes are on the crystal's structure and ground state.", "The crystal's relaxation began in space group R3 with 36 atoms in the primitive cell, and didn't keep that symmetry.", "The magnetic order is undecided, since the lowest states are too close to rank with confidence."]}, "run_times": {"this_property": ["HSE06 single point with band energies (36 atoms, 3×3×3 k-mesh, bands at 8 k-points, spin-polarised): 1.8 min on 32 vCPUs (AMD EPYC).", "r²SCAN+U single point with independent-particle optics (36 atoms, 6×6×6 k-mesh, 268 bands, k·p interpolation between the k-points, spin-polarised): 11 min on 16 vCPUs (AMD EPYC).", "r²SCAN+U single point with independent-particle optics (36 atoms, 6×6×6 k-mesh, 1 k-point for the optics, 71 empty bands, spin-polarised): 19 min on 16 vCPUs (AMD EPYC).", "Together these used 8.8 vCPU-hours."]}}